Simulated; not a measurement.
{"series": "Knocking H, kicked with any ligands of its own, off Si(110), with one H on each top Si atom, along the normal, after a modification (added HF)", "what_changes": "the coverage, and with it the site", "about": "These values are gathered from the members' own records, and the series may have further members that aren't given here. A pair of members is compared in the methods that have both. The methods disagree on it if two put it in opposite orders, each by more than any stated margin, and it's otherwise too close to tell if one is within that margin. Signs are counted likewise. A percentage is null where the mean size is within the margin. Agreement between methods doesn't show that they're right.", "quantities": [{"quantity": "the least kick that takes it off, in eV", "methods_and_checks": ["Molecular dynamics in r²SCAN in VASP, on few k-points, with each threshold found to within 3%. Where surfaces are compared, each has one site, chosen for its few bonds to the host, and beside a foreign atom if any is. It needn't be the easiest site. A group's atoms all get the same velocity, and the threshold for a recoil of just one of them could be quite different. A sample was searched again in other functionals. Three thresholds in r²SCAN were checked against electron-beam damage. A threshold's largest part is the energy to free an atom, which was checked by 24 elements' cohesive energies, without zero-point or spin–orbit terms. In r²SCAN those are a mean of 0.36 eV (6%) off, and the differences between elements 0.51 eV (25%), of which 94% have the right sign. The three thresholds meet the marks that were set beforehand, but those differences miss theirs, of 20%, so a comparison between elemental solids is rough."], "members": [{"member": "none: H from atom 72, with 1 bond to Si", "r²SCAN": 3.69}, {"member": "1 in the cell, or 0.8 per nm²: H from atom 76, with 1 bond to Si", "r²SCAN": 3.9}, {"member": "2 in the cell, or 1.6 per nm²: H from atom 80, with 1 bond to Si", "r²SCAN": 4.32}, {"member": "3 in the cell, or 2.4 per nm²: H from atom 88, with 1 bond to Si", "r²SCAN": 3.79}, {"member": "4 in the cell, or 3.2 per nm²: H from atom 88, with 1 bond to Si", "r²SCAN": 4.25}, {"member": "6 in the cell, or 4.8 per nm²: H from atom 45, with 1 bond to Si", "r²SCAN": 4.22}]}, {"quantity": "the frozen removal energy, in eV", "methods_and_checks": ["In VASP, on few k-points. The energy to take the kicked atoms far away with every atom frozen, theirs and the slab's, as single points on the r²SCAN structure. The slab and the free atoms are each neutral, and each the lowest that a few starting spins led to. The other methods start from r²SCAN's electronic states, and only rVV10 has long-range dispersion. Nothing relaxes, so it's more than a desorption energy. It can't be measured."], "members": [{"member": "none: H from atom 72, with 1 bond to Si", "r²SCAN": 3.49, "r²SCAN+rVV10": 3.5, "PBEsol": 3.49, "RPBE": 3.33, "HSE06": 3.48}, {"member": "1 in the cell, or 0.8 per nm²: H from atom 76, with 1 bond to Si", "r²SCAN": 3.69, "r²SCAN+rVV10": 3.71, "PBEsol": 3.67, "RPBE": 3.51, "HSE06": 3.67}, {"member": "2 in the cell, or 1.6 per nm²: H from atom 80, with 1 bond to Si", "r²SCAN": 3.89, "r²SCAN+rVV10": 3.9, "PBEsol": 3.85, "RPBE": 3.68, "HSE06": 3.86}, {"member": "3 in the cell, or 2.4 per nm²: H from atom 88, with 1 bond to Si", "r²SCAN": 3.64, "r²SCAN+rVV10": 3.65, "PBEsol": 3.65, "RPBE": 3.5, "HSE06": 3.63}, {"member": "4 in the cell, or 3.2 per nm²: H from atom 88, with 1 bond to Si", "r²SCAN": 3.87, "r²SCAN+rVV10": 3.87, "PBEsol": 3.86, "RPBE": 3.71, "HSE06": 3.84}, {"member": "6 in the cell, or 4.8 per nm²: H from atom 45, with 1 bond to Si", "r²SCAN": 3.82, "r²SCAN+rVV10": 3.83, "PBEsol": 3.85, "RPBE": 3.69, "HSE06": 3.81}], "agreement": {"margin": 0.1, "all methods": {"on_each_member's_sign": {"agree": 6, "disagree": 0}, "on_each_pair's_order": {"agree": 11, "disagree": 0, "too_close_to_tell": 4}}, "r²SCAN+rVV10 against r²SCAN": {"on_each_member's_sign": {"agree": 6, "disagree": 0}, "on_each_pair's_order": {"agree": 11, "disagree": 0, "too_close_to_tell": 4}, "mean_difference": 0.01, "mean_absolute_difference_as_percent_of_the_mean_size": 0.3, "mean_absolute_difference_in_changes_between_members_as_percent_of_their_mean_size": 3.5}, "PBEsol against r²SCAN": {"on_each_member's_sign": {"agree": 6, "disagree": 0}, "on_each_pair's_order": {"agree": 11, "disagree": 0, "too_close_to_tell": 4}, "mean_difference": -0.005, "mean_absolute_difference_as_percent_of_the_mean_size": 0.5, "mean_absolute_difference_in_changes_between_members_as_percent_of_their_mean_size": 16.0}, "RPBE against r²SCAN": {"on_each_member's_sign": {"agree": 6, "disagree": 0}, "on_each_pair's_order": {"agree": 11, "disagree": 0, "too_close_to_tell": 4}, "mean_difference": -0.163, "mean_absolute_difference_as_percent_of_the_mean_size": 4.4, "mean_absolute_difference_in_changes_between_members_as_percent_of_their_mean_size": 18.4}, "HSE06 against r²SCAN": {"on_each_member's_sign": {"agree": 6, "disagree": 0}, "on_each_pair's_order": {"agree": 11, "disagree": 0, "too_close_to_tell": 4}, "mean_difference": -0.0183, "mean_absolute_difference_as_percent_of_the_mean_size": 0.5, "mean_absolute_difference_in_changes_between_members_as_percent_of_their_mean_size": 6.0}}}]}